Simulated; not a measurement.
{"formula": "La2Zr2O7", "space_group": "Fd-3m", "property": "relaxed structure and ground state", "method": {"name": "r²SCAN", "program": "VASP 6.6.1", "in_general": "The crystal is relaxed with density functional theory in VASP, a plane-wave PAW code, using r²SCAN, a meta-GGA functional, with spin. DFT starts from a learned potential's guess (PET-MAD or PET-OMat) where that lies near the starting structure, and from the starting structure too where the guess goes far. A few collinear magnetic orders are tried wherever a moment survives, and the relaxation keeps the starting symmetry unless such an order lowers it. All this is at 0 K, for perfectly ordered crystals, without zero-point energy, spin–orbit coupling, a Hubbard U or long-range dispersion forces. VASP gives the energies, forces and stresses, and our own optimiser moves the atoms and the cell, with the stress corrected for the finite cutoff."}, "values": {"volume_Å3_per_atom": 14.37, "density_g_per_cm3": 6.01, "formation_energy_eV_per_atom": -3.814, "cohesive_energy_eV_per_atom": 7.35, "band_gap_eV": 4.56, "least_direct_gap_eV": 4.56, "magnetic_order": "none"}, "structure": {"origin_choice": 2, "cell": {"a": 10.813}, "sites": [["La", "16c", 0, 0, 0], ["Zr", "16d", 0.5, 0.5, 0.5], ["O", "8a", 0.125, 0.125, 0.125], ["O", "48f", 0.4183, 0.125, 0.125]], "relaxed_in": "r²SCAN", "starting_structure": "a measured one from the Crystallography Open Database", "before_relaxation": {"space_group": "Fd-3m", "origin_choice": 2, "cell": {"a": 10.786}, "sites": [["La", "16c", 0, 0, 0], ["Zr", "16d", 0.5, 0.5, 0.5], ["O", "8a", 0.125, 0.125, 0.125], ["O", "48f", 0.42, 0.125, 0.125]]}}, "measured": ["Measured at an unlisted temperature: a = 10.786 Å (Deiseroth and Müller-Buschbaum, Zeitschrift für anorganische und allgemeine Chemie, 1970; COD 2002248). The relaxed volume is 0.8% larger. In the measured cell, the relaxed fractional coordinates put every atom within 0.02 Å of its measured place."], "notes_on_the_results": {"notes": ["Relaxed La₂Zr₂O₇: space group Fd-3m, 22 atoms in the primitive cell, 14.37 Å³ per atom, 6.01 g/cm³", "Neighbours: La has 8 O (2 at 2.34 and 6 at 2.64 Å, the nearest two 180° apart). Zr has 6 O at 2.11 Å [ZrO₆ octahedron, angles 83 to 97°]. O1 has 4 La at 2.34 Å. O2 has 2 Zr at 2.11 Å (130° apart) and 2 La at 2.64 Å. The shortest La–La distance is 3.82 Å, La–Zr 3.82 Å and Zr–Zr 3.82 Å.", "Formation energy: −3.814 eV per atom, from double hcp La (space group P6_3/mmc), ω-Zr (space group P6/mmm, lower in r²SCAN than its usual form) and O₂ molecules.", "Magnetism: no moments survive from a start with parallel spins.", "Band gap (r²SCAN): 4.56 eV, direct, at Γ."]}, "run_times": {"this_calculation": ["VASP, r²SCAN single point, 2 runs (22 atoms): 9.7 min (4×4×4 k-mesh) and 13 min (16 k-points, spin-polarised, light settings) on 4 vCPUs (Intel Xeon).", "The learned potential PET-OMat, finite-difference Hessian to precondition DFT's relaxation (22 atoms): 8 s on 4 vCPUs (Intel Xeon).", "VASP, r²SCAN relaxation (22 atoms, 16 k-points, 2 steps): 10 min on 4 vCPUs (Intel Xeon).", "VASP, r²SCAN single point with band energies (22 atoms, 3×3×3 k-mesh, bands at 25 k-points): 27 min on 4 vCPUs (Intel Xeon).", "Together these used 4.0 vCPU-hours."]}}